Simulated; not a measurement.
{"formula": "HgGa2Se4", "space_group": "I-4", "property": "the band gap in LAK, TASK, mTASK or HLE17, semilocal stand-ins for a hybrid", "method": {"name": "a meta-GGA made for gaps, starting from the crystal as relaxed in r²SCAN+rVV10", "program": "VASP 6.6.1", "settings": {"functional": "LAK"}, "run_in": "LAK", "in_general": "Each meta-GGA is self-consistent on the ground state's structure and magnetic order, without spin–orbit coupling. In our tests against measured gaps, mean errors for s–p semiconductors and wide-gap insulators were: TASK +0.1 and −0.5 eV, mTASK +0.4 and +0.5, LAK −0.2 and −2.4, HLE17 −0.3 and −1.7, and r²SCAN −0.6 and −2.5. All were low for oxides with empty d shells, and TASK averaged −0.7 in oxides and fluorides. VASP gives the levels, and our own scripts find the band edges. Any check in GPAW calls Libxc through a wrapper of our own for LAK and HLE17, and makes some of its PAW files afresh."}, "values": {"band_gap_in_LAK_in_eV": 1.72, "excess_of_the_least_direct_gap_over_the_band_gap_in_LAK_in_eV": 0}, "structure": {"cell": {"a": 5.756, "c": 10.782}, "sites": [["Hg", "2a", 0, 0, 0], ["Ga", "2b", 0, 0, 0.5], ["Ga", "2c", 0, 0.5, 0.25], ["Se", "8g", 0.2227, 0.24, 0.64]], "relaxed_in": "r²SCAN+rVV10", "starting_structure": "a calculated one from the Materials Project"}, "notes_on_the_results": {"notes": ["Band gap in LAK, by VASP, on the structure that r²SCAN+rVV10 gave: 1.72 eV, direct, at Γ.", "Band gap in r²SCAN+rVV10 itself, by our DFT code in the ground state: 1.41 eV, direct, at Γ."]}, "run_times": {"this_calculation": ["VASP, LAK ground state and band-edge search (7 atoms, 4×4×4 k-mesh): 1.9 min on 16 vCPUs (Intel Xeon)."]}}